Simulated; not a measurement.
{"title": "ClF breaking the Si–Si back bond of (*Si)₃SiF, on Si(111), with one F on each top Si atom", "sort": "cleavage of a back bond", "process": "chemical etching, by neutral molecules or atoms in a vacuum, with no ions, light or solvent", "equation": "(*Si)₃SiF + ClF(g) → (*Si)₂SiF₂ + *SiCl", "notation": "A star marks an atom that is bound to the rest of the solid, a dot a dangling bond, and (g) one molecule or atom in the gas.", "surface": "Si(111), with one F on each top Si atom.", "molecules": ["ClF, chlorine monofluoride"], "series": [{"series": "A molecule breaks one of a surface atom's bonds (the proton's relay: none; the surface: Si(111), with one F on each top Si atom; the site: 1; the bond: to *Si (a back bond); the atom's end groups: F; the atom's bonds to the solid: 3)", "what_changes": "the etchant", "here": "ClF"}, {"series": "A molecule breaks one of a surface atom's bonds (the etchant: ClF; the proton's relay: none; the atom's end groups: F; the atom's bonds to the solid: 3; the kind of bond: one to the solid)", "what_changes": "the surface and its site, and where an atom has unlike bonds the one that breaks", "here": "Si(111), with one F on each top Si atom; site 1; (*Si)₃SiF; bond to *Si (a back bond)"}], "method": {"slab": "The slab was cut from the bulk crystal, with 3 bilayers and an H-capped back. The lowest bilayer and its H are held. For this record DFT relaxed all but the 27 held atoms of the slab's 72 (Si₅₄H₉F₉), in a periodic cell of 11.53 by 11.53 Å at 120° (1.15 nm²) that is 25 Å high.", "dft": "Plane-wave PAW DFT, with a cutoff of 570 eV (around which the plane waves fade out), a 2×2 mesh of k-points shifted from Γ by 0.5 and 0.5 of a step, Gaussian smearing of 0.01 eV and a dipole correction. Each gas is one molecule in a box, at the same cutoff. Structures were converged on r²SCAN+rVV10's own forces, to 0.03 eV/Å unless a doubt says otherwise, by our optimiser, in which a learned potential only chooses the next point. Each energy is then a single point with a search for lower electronic states, magnetic ones included. The values in HSE06-D3(BJ), rev-vdW-DF2, RPBE and ωB97M-V are such single points on r²SCAN+rVV10's structures, and not those methods' own minima or saddles. RPBE has no dispersion term, so can put a state that dispersion binds, as it does a large adsorbed molecule, far too high.", "search": "Paths were searched with the potential PET-MAD (PET-MAD-S 1.6, learned from r²SCAN without spin), with D3(BJ) added. From 3 choices of reacting atoms it relaxed 99 poses with the bonds half made, tried to climb from 9 of them to saddles, and drove the bonds from 26 other starts, and found 2 paths, repeats included. 2 of the lowest paths were then tried in DFT. A path, or another reaction altogether, may exist. Beside those counts, a second search from 25 new starts, with another learned potential, offered DFT no further path. Paths that begin after some other reaction were refused. That was so for 16 of the first search's tries, so another reaction may come first. Products with no other broken bond were also sought from every side of the bond. In a further try DFT started again from 1 saddle of earlier searches, with the product at any like bond now counting. Of 1 start, none gave the step's new bonds with no other change, and 1 took the etchant to another atom or bond.", "zero_point_terms": "They are harmonic, from the vibrations of 10 atoms at and around the reacting bonds, with all the others held.", "warnings": "The optimiser's points go through the program's interface for dynamics, which can warn of a trajectory's energy whenever the search jumps to an unrelated structure. A real change of electronic state at a given structure shows against its single point, and is then listed as a doubt."}, "known_errors": ["Where 17 saddles from the same search were set against experiments, mostly for small molecules on silicon and metals, r²SCAN+rVV10's energy from the gas was off by 0.38 eV on average (70% of their mean size), and too low in 16. Against seven measured activation energies of eliminations from silanes, halodisilanes and germanes in the gas, r²SCAN+rVV10 with zero-point terms was off by 0.18 eV on average (8%), and missed our mark on the changes between like reactions (0.28 eV off, or about 100% of their mean size). On those molecules ωB97M-V (7%) and CCSD(T) (5%) met our marks. The highest step of one atom's removal didn't predict the measured activation energies of eight whole etches of Si and SiO₂, and missed our mark. Three of those, all by halogens or their atoms, had a stage for which no path to a stable product was found, and the other five were off by 0.8 eV on average (about 80%).", "In a random 44 steps with a whole barrier, a harder search from another seed moved that by a mean 0.04 eV (3%), and lowered no highest saddle by over 0.05 eV, but in two it found only a barrier 0.3 or 0.5 eV (5 or 48%) higher. Of eight with a partial or stray path, it lowered one by 1.05 eV (75% of those barriers' mean). Of 11 with no barrier, it gave a saddle in one. ", "Energies are electronic ones, extrapolated to no smearing, with no zero-point, thermal or entropy terms and no spin–orbit coupling. They hold for this slab and coverage, and the slab's size wasn't varied for this case."], "doubts": ["In this step both of the molecule's halves form new bonds. A step in which one atom is taken and the rest escapes as a radical wasn't searched, and may be easier.", "The full, ordered layer is an idealised ending.", "Some of these results are doubtful; see the notes after them."], "reacting_bonds": {"mechanism_searched": "The reacting Si atom gains F, and the Si atom from which it parts gains Cl.", "where_the_product's_search_began": "directly", "bonds_to_form": ["Si46–F73", "Si37–Cl74"], "bonds_to_break": ["F73–Cl74", "Si46–Si37"]}, "outcome": "No path for this step was found, so the barrier is unknown. The search ended thus: “A fragment took another site first.” The product is the lowest that a separate search with the potential found, relaxed by DFT. But a freer search for the etchant's first reaction there, which has a record of its own, did find a path on which this bond parts.", "values": [{"quantity": "barrier", "definition": "No path was found.", "eV": null}, {"quantity": "adsorption energy", "definition": "The energy of the adsorbed complex less that of the reactants apart. It's negative where the gas binds, before it reacts. Only places near the reacting sites were searched.", "eV": {"r²SCAN+rVV10": -0.18, "HSE06-D3(BJ)": -0.11, "rev-vdW-DF2": -0.12, "RPBE": 0.22, "ωB97M-V": -0.14}, "agreement": "The slab's 4 methods with dispersion agree on the sign, and span 0.07 eV, or 39% of r²SCAN+rVV10's value. RPBE, without dispersion, has the opposite sign to r²SCAN+rVV10.", "zero_point_term_to_add_eV": {"r²SCAN+rVV10": 0.02}}, {"quantity": "reaction energy, with further reactions", "definition": "The energy of the surface after the step less that of the reactants apart. It's negative where the step releases energy. It isn't that of the equation as written, since other bonds have changed too (in the surface after the step, Si46–Cl74 formed).", "eV": {"r²SCAN+rVV10": -2.66, "HSE06-D3(BJ)": -2.29, "rev-vdW-DF2": -2.34, "RPBE": -1.44, "ωB97M-V": -2.5}, "agreement": "The slab's 4 methods with dispersion agree on the sign, and span 0.37 eV, or 14% of r²SCAN+rVV10's value. RPBE, without dispersion, has the same sign as r²SCAN+rVV10.", "zero_point_term_to_add_eV": {"r²SCAN+rVV10": 0.04}}], "states": {"about": "All of these are r²SCAN+rVV10's, unless a key names another method. An atom's number is its place in the cell, and a bonded neighbour is any atom within about 1.3 times the sum of the covalent radii, which at a saddle can be a mere contact. Energies count from the surface before the step, with any arriving gas far away. Bader's charges are left out where their basins were doubtful, and on a slab with covalent bonds between like atoms, where their signs can mislead. Löwdin's are on another scale, and are too positive by the electrons that their orbitals miss, as their mean shows. A slab's gap and edges are those of the whole thin slab at its k-points, surface states and underside included, so they aren't the material's own. Those points omit Γ, so they can overstate even the slab's gap, and serve only to compare states. Where a molecule has no bound empty level, its LUMO is a state of its box. The dipole is the whole cell's, and is positive where its positive end is on top.", "in_order": [{"state": "the surface before the step", "is": "a minimum", "lengths_Å": {"Si46–Si37": 2.34}, "bonded_neighbours_Å": {"Si37": "Si46 2.34, Si50 2.34, Si49 2.35, Si31 2.36", "Si46": "F64 1.60, Si37 2.34, Si45 2.34, Si43 2.35"}, "loewdin_charges_e": {"Si37": -0.1, "Si46": 0.73, "mean of all atoms": 0.05}, "gap_eV": {"r²SCAN+rVV10": 1.29, "HSE06-D3(BJ)": 1.73}, "band_edges_from_the_vacuum_eV": {"r²SCAN+rVV10": {"highest_filled": -6.8, "lowest_empty": -5.51}, "HSE06-D3(BJ)": {"highest_filled": -7.18, "lowest_empty": -5.45}}, "dipole_e_Å": -1.21}, {"state": "the arriving gas", "is": "a molecule of ClF", "lengths_Å": {"F73–Cl74": 1.63}, "bonded_neighbours_Å": {"F73": "Cl74 1.63", "Cl74": "F73 1.63"}, "loewdin_charges_e": {"F73": -0.26, "Cl74": 0.34, "mean of all atoms": 0.04}, "homo_lumo_gap_eV": {"r²SCAN+rVV10": 3.91, "HSE06-D3(BJ)": 5.47}}, {"state": "the adsorbed complex", "is": "a minimum off the path, the lowest that was found with the gas whole, which may lie at another site", "energy_eV": -0.18, "lengths_Å": {"F73–Cl74": 1.63, "Cl74–F72": 2.56, "Cl74–F66": 3.06}, "bonded_neighbours_Å": {"F66": "Si48 1.60", "F72": "Si54 1.62", "F73": "Cl74 1.63", "Cl74": "F73 1.63"}, "loewdin_charges_e": {"F66": -0.46, "F72": -0.46, "F73": -0.27, "Cl74": 0.35, "mean of all atoms": 0.05}, "gap_eV": {"r²SCAN+rVV10": 1.29, "HSE06-D3(BJ)": 1.73}, "dipole_e_Å": -1.26}, {"state": "the surface after the step", "is": "a minimum", "energy_eV": -2.66, "lengths_Å": {"Si46–F73": 1.63, "Si37–Cl74": 2.32, "F73–Cl74": 2.65, "Si46–Si37": 3.5}, "bonded_neighbours_Å": {"Si37": "Cl74 2.32, Si50 2.32, Si49 2.33, Si31 2.42", "Si46": "F64 1.60, F73 1.63, Cl74 2.22, Si45 2.33, Si43 2.54", "F73": "Si46 1.63", "Cl74": "Si46 2.22, Si37 2.32"}, "loewdin_charges_e": {"Si37": 0.2, "Si46": 1.21, "F73": -0.49, "Cl74": -0.03, "mean of all atoms": 0.05}, "gap_eV": {"r²SCAN+rVV10": 1.27, "HSE06-D3(BJ)": 1.68}, "band_edges_from_the_vacuum_eV": {"r²SCAN+rVV10": {"highest_filled": -6.79, "lowest_empty": -5.53}, "HSE06-D3(BJ)": {"highest_filled": -7.16, "lowest_empty": -5.48}}, "dipole_e_Å": -1.24, "other_bonds_since_the_reactants": "Si46–Cl74 formed"}]}, "structures": {"about": "Positions in Å of the reacting groups and the atoms that hold them, with the vacuum along +z. The minima and saddles are r²SCAN+rVV10's. The slab is periodic in its plane, so two bonded atoms may be printed a cell apart.", "the surface before the step": "Si31 5.77 5.55 11.41; Si37 5.77 5.55 13.77; Si43 1.92 5.55 13.77; Si45 3.84 2.22 13.77; Si46 3.84 4.44 14.53; Si49 7.69 4.44 14.53; Si50 5.77 7.77 14.53; F64 3.85 4.44 16.13", "the surface after the step": "Si31 5.70 5.54 11.49; Si37 6.02 5.78 13.87; Si43 2.01 5.40 13.85; Si45 3.95 2.19 13.76; Si46 3.44 3.88 15.29; Si49 7.76 4.41 14.57; Si50 5.94 8.03 14.46; F64 2.15 3.82 16.24; F73 4.39 3.07 16.34; Cl74 4.70 5.64 15.77"}, "notes_on_the_results": {"doubts": ["By the surface after the step, Si46–Cl74 formed too. The equation doesn't show that, and the energies include it.", "In the surface after the step Cl74 bridges Si37 and Si46, which the equation doesn't show."]}, "run_times": ["search for the step's paths with the learned potential PET-MAD and D3(BJ), 2 runs (74 atoms): 1,088 to 3,678 s each on 16 vCPUs (AMD EPYC).", "starts for a second search with the learned potential PET-MAD and D3(BJ), 2 runs (74 atoms): 139 to 164 s each on 8 vCPUs (Intel Xeon).", "searches for saddles and their ends with a learned potential, and not DFT, 2 runs (74 atoms): 45 to 64 s each on one shared H100.", "r²SCAN+rVV10 relaxation, with the learned potential PET-MAD choosing the steps, 12 runs (72 to 74 atoms): 37 to 219 s each on 16 vCPUs (AMD EPYC, AMD EPYC 9755, Intel Xeon).", "r²SCAN+rVV10 single point, with a search for lower electronic states, 18 runs (72 to 74 atoms): 55 to 276 s each on 16 vCPUs (AMD EPYC, Intel Xeon, Intel Xeon 6975P-C).", "r²SCAN+rVV10 relaxation of a molecule in the DFT code, with the learned potential PET-MAD choosing the steps (2 atoms): 44 s on 8 vCPUs (Intel Xeon).", "r²SCAN+rVV10 single point of a molecule in the DFT code, with a search for lower electronic states (2 atoms): 29 s on 8 vCPUs (Intel Xeon).", "r²SCAN+rVV10 search for saddles and their ends in the DFT code, with the learned potential PET-MAD choosing the steps, 3 runs (74 atoms): 2,815 to 9,983 s each on 16 vCPUs (AMD EPYC, Intel Xeon).", "search for the lowest product with the learned potential PET-MAD and D3(BJ) (74 atoms): 194 s on 16 vCPUs (Intel Xeon).", "rev-vdW-DF2 single point of a molecule in the DFT code, with a search for lower electronic states (2 atoms): 11 s on 8 vCPUs (AMD EPYC).", "RPBE single point of a molecule in the DFT code, with a search for lower electronic states (2 atoms): 6 s on 8 vCPUs (AMD EPYC).", "HSE06-D3(BJ) single point of a molecule in the DFT code, with a search for lower electronic states (2 atoms): 13 s on 8 vCPUs (AMD EPYC).", "ωB97M-V single point of a molecule in the DFT code, with a search for lower electronic states (2 atoms): 24 s on 8 vCPUs (AMD EPYC).", "rev-vdW-DF2 single point, with a search for lower electronic states, 4 runs (72 to 74 atoms): 35 to 102 s each on 16 vCPUs (AMD EPYC, Intel Xeon).", "RPBE single point, with a search for lower electronic states, 4 runs (72 to 74 atoms): 26 to 157 s each on 16 vCPUs (AMD EPYC, Intel Xeon).", "HSE06-D3(BJ) single point, with a search for lower electronic states (72 atoms): 16 s on one H200.", "ωB97M-V single point, with a search for lower electronic states (72 atoms): 45 s on one H200.", "HSE06-D3(BJ) single point, with a search for lower electronic states, 2 runs (74 atoms): 15 to 16 s each on one H100.", "ωB97M-V single point, with a search for lower electronic states, 2 runs (74 atoms): 40 to 45 s each on one H100.", "r²SCAN+rVV10 force constants by finite differences in the DFT code, 7 runs (72 to 74 atoms): 248 to 3,044 s each on 16 vCPUs (AMD EPYC, Intel Xeon).", "r²SCAN+rVV10 force constants by finite differences in the DFT code (2 atoms): 25 s on 8 vCPUs (AMD EPYC).", "HSE06-D3(BJ) single point, with a search for lower electronic states (72 atoms): 258 s on 16 vCPUs (AMD EPYC).", "rev-vdW-DF2 single points on 3 structures in the DFT code, with a search for lower electronic states (74 atoms): 268 s on 16 vCPUs (AMD EPYC).", "RPBE single points on 3 structures in the DFT code, with a search for lower electronic states (74 atoms): 139 s on 16 vCPUs (AMD EPYC).", "HSE06-D3(BJ) single points on 3 structures in the DFT code, with a search for lower electronic states (74 atoms): 55 s on one H100.", "single points of a molecule or a capped cluster in HSE06-D3(BJ), ωB97M-V, r²SCAN+rVV10, in a triple-zeta basis, in the DFT code, 5 runs (2 to 25 atoms): 18 to 220 s each on 8 vCPUs (Intel Xeon).", "CCSD(T) of a molecule or a capped cluster in a triple-zeta basis, with MP2 in a quadruple-zeta one, in the DFT code (23 atoms): 902 s on 16 vCPUs (Intel Xeon).", "CCSD(T) of a molecule or a capped cluster in a triple-zeta basis, with MP2 in a quadruple-zeta one, in the DFT code (2 atoms): 8 s on 8 vCPUs (Intel Xeon).", "CCSD(T) of a molecule or a capped cluster in a triple-zeta basis, with MP2 in a quadruple-zeta one, in the DFT code, 3 runs (25 atoms): 89 to 198 s each on 32 vCPUs (AMD EPYC, Intel Xeon).", "search for open lines to the bond with the learned potential PET-MAD and D3(BJ) (74 atoms): 535 s on 16 vCPUs (AMD EPYC).", "r²SCAN+rVV10 search for a direct attack in the DFT code, with the learned potential PET-MAD choosing the steps (74 atoms): 585 s on 16 vCPUs (AMD EPYC).", "search for an intact product with the learned potential PET-MAD and D3(BJ) (74 atoms): 321 s on 16 vCPUs (AMD EPYC)."]}